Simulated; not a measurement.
{"formula": "Lu2NiSn6", "space_group": "Cmmm", "property": "Mössbauer parameters", "of": {"nucleus": "119Sn"}, "method": {"name": "r²SCAN", "program": "dft", "known_error": "In our tests its isomer shifts missed 27 measured ones by 0.12 mm/s on average, and its splittings were typically a quarter off, and too large for tin(II)."}, "notes": ["The parameters are for atoms at rest. Velocities are for the γ ray of 23.87 keV. The splitting has the sign of eQVzz, for the excited level's tabulated quadrupole moment Q of −132 mb (Stone, IAEA, INDC(NDS)-0833, 2021). A site's number counts its element's sites in the structure's order.", "The isomer shift is against CaSnO₃ or SnO₂, from the density at the nucleus by a straight line that is fitted to the measured shifts of 27 sites. How well it ranks similar crystals hasn't been tested.", "Spin–orbit coupling is left out, which can move the gradients at and beside Lu and Sn. In our tests it moved some heavy elements' by next to nothing, and Bi's in Bi₂Se₃ by over half.", "Where the asymmetry is near 1, the signs and Vzz's axis say little.", "The remaining notes are on the crystal's structure and ground state.", "r²SCAN puts grey tin, the reference for Sn, about 0.1 eV per atom too far below white tin, the metal (against the real difference in Mehl et al., arXiv:2010.07168). So a metal's formation energy can be about 0.1 eV too high for each Sn atom, as our fit to measured intermetallics also finds, with a wide scatter. That changes its energy above the hull only where elemental Sn is a competing phase."], "structure": {"cell": {"a": 4.3, "b": 22.441, "c": 4.353}, "sites": [["Lu", "4i", 0, 0.1772, 0], ["Ni", "2c", 0.5, 0, 0.5], ["Sn", "4i", 0, 0.4303, 0], ["Sn", "4j", 0, 0.0705, 0.5], ["Sn", "4j", 0, 0.2947, 0.5]], "relaxed_in": "r²SCAN", "starting_structure": "a measured one from the Crystallography Open Database"}, "values": {"sites": {"Sn1": {"isomer_shift_mm_per_s": 2.03, "quadrupole_splitting_mm_per_s": 0.54, "Vzz_1e21_V_per_m2": -5.77, "asymmetry": 0.91, "Vzz_axis": "along b"}, "Sn2": {"isomer_shift_mm_per_s": 2.04, "quadrupole_splitting_mm_per_s": -0.61, "Vzz_1e21_V_per_m2": 6.63, "asymmetry": 0.8, "Vzz_axis": "along c"}, "Sn3": {"isomer_shift_mm_per_s": 2.1, "quadrupole_splitting_mm_per_s": 1.52, "Vzz_1e21_V_per_m2": 15.9, "asymmetry": 0.99}}, "mean_isomer_shift_mm_per_s": 2.06}, "ground_state": {"method": "r²SCAN", "program": "dft", "energy_above_hull_meV_per_atom": 1, "magnetic_order": "none"}, "notes_on_the_results": {"notes": ["At Sn3 the asymmetry is so near 1 that the quadrupole splitting and Vzz have no sign.", "By Löwdin's projections, Sn1's valence shell holds 1.41 s and 2.67 p electrons, of which the p orbital along the axis of Vzz holds 0.96 electrons, and the two across it 0.86 each on average; Sn2's valence shell holds 1.42 s and 2.66 p electrons, of which the p orbital along the axis of Vzz holds 0.83 electrons, and the two across it 0.92 each on average; Sn3's valence shell holds 1.37 s and 2.79 p electrons, of which the p orbital along the axis of Vzz holds 0.80 electrons, and the two across it 1.00 each on average. These counts move charge from anions to cations, so they compare only between sites with like neighbours, and to about 0.03 electron. In our tests such counts followed large changes of a gradient, but not always those of about 10%. In a few test crystals an s electron was worth about +3.6 mm/s of shift, and a p electron −0.4."]}, "run_times": {"this_property": ["r²SCAN single point with electric field gradients, 2 runs (9 atoms): 24 s (880 k-points) and 39 s (1,980 k-points) on 16 vCPUs (AMD EPYC).", "r²SCAN single point (9 atoms, 480 k-points): 48 s on 4 vCPUs (AMD EPYC).", "Together these used 20 vCPU-minutes."]}}